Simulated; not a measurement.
{"formula": "Na4BeCl6", "space_group": "Cc", "property": "effective masses", "method": {"name": "r²SCAN+rVV10 without spin–orbit coupling or phonons, as the bare bands' conductivity masses, averaged over each edge's carriers at 300 K", "program": "The DFT code and BoltzTraP2 26.3.1", "known_error": "We have no test on bands as narrow as its holes', whose masses depend strongly on the functional, and whose real carriers often hop as small polarons, while in our tests the electrons' masses of 12 semiconductors were 8% off HSE06's."}, "notes": ["A carrier's mass is the harmonic mean over directions.", "The distance to the next band is the least at one k-point, among the states within 0.1 eV of the edge.", "A density-of-states mass gives the effective density of states at 300 K, and can lie under the conductivity mass where a band isn't parabolic.", "Values are capped at 50 mₑ. A heavier mass is only rough, and the interpolation's noise can make it far too light.", "The remaining notes are on the crystal's structure and ground state.", "The gap of a halide in r²SCAN+rVV10 is typically 25 to 35% too narrow, by our tests."], "structure": {"cell": {"a": 12.739, "b": 6.978, "c": 13.106, "beta": 112.2}, "sites": [["Na", "4a", 0, 0.1265, 0], ["Na", "4a", 0.1211, 0.301, 0.3387], ["Na", "4a", 0.2869, 0.338, 0.6899], ["Na", "4a", 0.3435, 0.1315, 0.0036], ["Be", "4a", 0.0525, 0.2427, 0.7437], ["Cl", "4a", 0.0773, 0.4763, 0.6583], ["Cl", "4a", 0.1314, 0.3032, 0.9078], ["Cl", "4a", 0.1327, 0.0166, 0.707], ["Cl", "4a", 0.3097, 0.2377, 0.5065], ["Cl", "4a", 0.3852, 0.2934, 0.2024], ["Cl", "4a", 0.4464, 0.2967, 0.8881]], "relaxed_in": "r²SCAN+rVV10", "starting_structure": "a calculated one from the Alexandria database"}, "values": {"electron_mass_mₑ": 0.46, "electron_masses_by_direction_mₑ": {"at 16° from c": 0.45, "across that direction": 0.46}, "electron_density_of_states_mass_mₑ": 0.45, "effective_density_of_conduction_states_at_300_K_per_cm3": 7.6e+18, "conduction_bottom_at": "Γ", "distance_to_the_next_conduction_band_eV": 1.05, "hole_mass_mₑ": 24, "hole_masses_by_direction_mₑ": {"along b": 13, "at 2° from [10−1]": 35, "along [101]": "over 50"}, "hole_density_of_states_mass_mₑ": 11, "effective_density_of_valence_states_at_300_K_per_cm3": 9.7e+20, "valence_top_at": "Γ", "distance_to_the_next_valence_band_eV": 0.0}, "ground_state": {"method": "r²SCAN+rVV10", "program": "dft", "energy_above_hull_meV_per_atom": 60, "magnetic_order": "none"}, "notes_on_the_results": {"notes": ["Holes, whose edge lies at Γ: 12.7 mₑ along b, 34.6 at 2° from [10−1] and 62 along [101], with a harmonic mean of 24.3. Their density-of-states mass, with all bands and valleys, is 11.5 mₑ. At the edge's own wavevector, the next band lies 0.02 eV lower. Among the states within 0.1 eV of the edge, that vertical distance falls to zero."]}, "run_times": {"this_property": ["r²SCAN+rVV10 single point with band energies, 5 runs (22 atoms, 24 k-points): from 16 s (bands at 34 k-points) to 50 s (bands at 320 k-points) on 16 vCPUs, summing to 2.7 min.", "BoltzTraP2, band interpolation and Boltzmann transport (22 atoms, 12 bands, 288 irreducible k-points): 5 s on 4 vCPUs (AMD EPYC).", "Together these used 44 vCPU-minutes."]}}